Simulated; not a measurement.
{"formula": "BaSrCr2O8", "space_group": "R-3", "property": "Seebeck coefficient against doping and temperature", "of": {"carriers": "electrons"}, "method": {"name": "Boltzmann equation at a constant relaxation time, on r²SCAN's bands with spin–orbit coupling", "program": "The DFT code and BoltzTraP2 26.3.1", "known_error": "In our only tests with gaps over 1 eV in r²SCAN, on three oxides and TiCoSb, whose gaps reach 2.2 eV, it fell short of all 14 measured coefficients, typically by a third."}, "notes": ["BoltzTraP2 interpolated the bands from 92 k-points that symmetry leaves distinct, and misses further points near the edges by about 2 meV.", "Each mass is that of one parabolic band with as many electrons and the same conductivity or Seebeck coefficient.", "The values without an axis are for grains of all orientations side by side.", "While one sign of carrier conducts, the coefficient depends on how the relaxation time changes with energy, and not on its length. The second set of values has scattering in proportion to the density of states, which in doped crystals missed measurements by more, nearly always falling short, and sometimes had the wrong sign.", "Doping only moves the Fermi level in the static crystal's bands, which is crude at 10²¹ per cm³. Phonon drag and polarons are left out, and whether the crystal can be so doped or so heated isn't calculated.", "The remaining notes are on the crystal's structure and ground state.", "In a chromate or an alkali metal's vanadate, the gap in r²SCAN can be too wide, as four were by 15 to 23% in our tests."], "caution": "Some of these results are doubtful; see the notes after them.", "values": {"net_doping_per_cm3": [1e+18, 1e+19, 1e+20, 1e+21], "seebeck_coefficient_microvolt_per_K": {"300 K": [-828, -630, -432, -233], "600 K": [-875, -677, -478, -279], "900 K": [-899, -700, -502, -303]}, "seebeck_coefficient_with_scattering_by_density_of_states_microvolt_per_K": {"300 K": [-771, -573, -376, -191], "600 K": [-857, -659, -461, -264], "900 K": [-894, -696, -497, -299]}, "seebeck_coefficient_by_axis_microvolt_per_K": {"a": {"300 K": [-828, -629, -431, -232], "600 K": [-876, -677, -478, -280], "900 K": [-900, -701, -503, -304]}, "c": {"300 K": [-830, -632, -433, -234], "600 K": [-875, -677, -478, -279], "900 K": [-898, -699, -501, -302]}}, "conductivity_over_relaxation_time_1e18_per_ohm_m_s": {"300 K": [0.0024, 0.024, 0.24, 2.2], "600 K": [0.0014, 0.014, 0.14, 1.4], "900 K": [0.001, 0.01, 0.1, 0.97]}, "conductivity_over_relaxation_time_by_axis_1e18_per_ohm_m_s": {"a": {"300 K": [0.0021, 0.021, 0.21, 2.0], "600 K": [0.0013, 0.012, 0.12, 1.2], "900 K": [0.00089, 0.0089, 0.089, 0.86]}, "c": {"300 K": [0.0029, 0.029, 0.29, 2.7], "600 K": [0.0017, 0.017, 0.17, 1.7], "900 K": [0.0012, 0.012, 0.12, 1.2]}}, "fermi_level_above_the_conduction_band_bottom_eV": {"300 K": [-0.19, -0.13, -0.07, -0.01], "600 K": [-0.44, -0.32, -0.2, -0.08], "900 K": [-0.7, -0.52, -0.35, -0.16]}, "conductivity_mass_in_electron_masses": {"300 K": [12, 12, 12, 13], "600 K": [20, 20, 20, 21], "900 K": [28, 28, 28, 29]}, "seebeck_mass_in_electron_masses": {"300 K": [13, 13, 13, 13], "600 K": [9.6, 9.6, 9.6, 9.3], "900 K": [7.7, 7.7, 7.7, 7.5]}, "highest_power_factor_over_relaxation_time_1e10_W_per_m_K2_s": {"300 K": 12, "600 K": 11, "900 K": 8.9}, "doping_at_that_power_factor_per_cm3": {"300 K": 1e+21, "600 K": 1e+21, "900 K": 1e+21}, "seebeck_coefficient_at_that_power_factor_microvolt_per_K": {"300 K": -233, "600 K": -279, "900 K": -303}, "gap_of_these_bands_eV": 3.4}, "structure": {"cell": {"a": 5.318, "c": 22.486}, "sites": [["Ba", "3a", 0, 0, 0], ["Sr", "3b", 0, 0, 0.5], ["Cr", "6c", 0, 0, 0.2553], ["O", "6c", 0, 0, 0.3279], ["O", "18f", 0.021, 0.3977, 0.4342]], "relaxed_in": "r²SCAN", "starting_structure": "a calculated one from the Alexandria database"}, "ground_state": {"method": "r²SCAN", "program": "dft", "energy_above_hull_meV_per_atom": 47, "magnetic_order": "none"}, "notes_on_the_results": {"notes": ["The electrons are so heavy that they may hop rather than move in bands, which the calculation assumes.", "The bands have a gap of 3.40 eV, against a gap of 3.41 eV without spin–orbit coupling.", "Within 0.3 eV of their bottom, the conduction bands have minima at Γ (one valley, shared by 2 bands), at the zone-boundary point k = (0, 0.5, 1) (one valley, 0.10 eV higher), at the zone-boundary point k = (0, 0.5, 1) (3 valleys, 0.15 eV higher) and at the zone-boundary point k = (0, 0, 1.5) (one valley, 0.16 eV higher). Here k is in the reciprocal axes of the conventional cell. Valleys with a barrier of under 15 meV between them count as one.", "The highest power factor is sought among the dopings of 10¹⁷ to 10²¹ per cm³ that give the coefficient the carriers' own sign, and leave the Fermi level within 0.5 eV of the gap. At 300, 600 and 900 K it is still rising at one of those limits."]}, "run_times": {"this_property": ["r²SCAN+SOC single point with band energies, 2 runs (12 atoms, 49 k-points): 17 s (bands at 35 k-points) and 28 s (bands at 93 k-points) on 16 vCPUs (Intel Xeon).", "BoltzTraP2, band interpolation and Boltzmann transport (12 atoms, 12 bands, 92 irreducible k-points): 7 s on 4 vCPUs (AMD EPYC).", "BoltzTraP2, band interpolation and search for valleys (12 atoms, 12 bands, 92 irreducible k-points): 3 s on 4 vCPUs (AMD EPYC).", "Together these used 13 vCPU-minutes."]}}